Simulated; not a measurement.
{"formula": "Y3ScNi8", "space_group": "R3m", "property": "plasma frequency and Fermi velocity", "method": {"name": "r²SCAN", "program": "The DFT code and BoltzTraP2 26.3.1", "known_error": "In our tests on 28 metals, its plasma frequencies missed the measured ones by 13% in the median and were mostly too high, most of all in the magnets Fe and FeSn, at 1.7 and 2.6 times the measured."}, "notes": ["BoltzTraP2 interpolated the bands from 826 irreducible k-points. The sums over the Fermi surface are at 300 K, without spin–orbit coupling. The plasma frequency is Drude's, unscreened. All electrons are taken to have one mean free path λ, which isn't calculated. Correlations that make electrons heavier are left out."], "values": {"plasma_frequency_eV": 2.77, "rms_fermi_velocity_1e5_m_per_s": 3.15, "resistivity_times_mean_free_path_1e-16_ohm_m2": 21.9, "lowest_plasma_frequency_eV": 2.75, "highest_plasma_frequency_eV": 2.78, "resistivity_times_mean_free_path_along_best_axis_1e-16_ohm_m2": 21.7, "resistivity_times_mean_free_path_along_worst_axis_1e-16_ohm_m2": 22.4}, "structure": {"cell": {"a": 4.989, "c": 24.459}, "sites": [["Y", "3a", 0, 0, 0], ["Y", "3a", 0, 0, 0.1262], ["Y", "3a", 0, 0, 0.5048], ["Sc", "3a", 0, 0, 0.6285], ["Ni", "3a", 0, 0, 0.3142], ["Ni", "3a", 0, 0, 0.8145], ["Ni", "9b", 0.1668, 0.8332, 0.8993], ["Ni", "9b", 0.1677, 0.8323, 0.3965]], "relaxed_in": "r²SCAN", "starting_structure": "a calculated one from the Alexandria database"}, "ground_state": {"method": "r²SCAN", "program": "dft", "energy_above_hull_meV_per_atom": 9, "magnetic_order": "none"}, "notes_on_the_results": {"notes": ["The plasma frequency is 2.78 eV in the ab plane and 2.75 along c, with a root mean square of 2.77. On their own k-mesh, these sums have 0.43 states per eV and atom at the Fermi level.", "The resistivity times λ is 21.7 × 10⁻¹⁶ Ω m² in the ab plane and 22.4 along c, with a harmonic mean of 21.9."]}, "run_times": {"this_property": ["r²SCAN single point with band energies (12 atoms, 256 k-points, bands at 58 k-points): 38 s on 4 vCPUs (AMD EPYC).", "r²SCAN single point with band energies, 6 runs (12 atoms, 256 k-points): from 15 s (bands at 132 k-points) to 46 s (bands at 826 k-points) on 16 vCPUs (AMD EPYC), summing to 3.0 min.", "BoltzTraP2, band interpolation and Boltzmann transport, 4 runs (12 atoms, 9 bands): from 4 s (58 irreducible k-points) to 8 s (826 irreducible k-points) on 4 vCPUs (AMD EPYC), summing to 21 s.", "Together these used 51 vCPU-minutes."]}}